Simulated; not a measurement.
{"material": "amorphous SiO₂/largely crystalline HfO₂ with an oxide layer of 75% Al and 25% Sn", "family": "dipole layers between amorphous silica and largely crystalline hafnia", "design": {"dopant": "Sn", "codopant": "Al", "share": 75}, "added_cations_1e14_per_cm2": {"Al": 5.44, "Sn": 1.81}, "method": "Learned potentials made this structure. NEP89 quenched the two films, and PET-MAD relaxed them, and then, with every mass set to 25 u, melted the middle of the stack at 5000 K, held it at 3200 K for 4.5 ps, cooled it to 1400 K in 9 ps and then to 100 K, and relaxed it. r²SCAN at 500 eV (PAW, Γ point, dipole correction) then relaxed it for up to 12 steps, towards 0.12 eV/Å. Atoms tagged 0 stayed where the potentials put them, and those tagged 2 moved as one body. The undoped stacks' and crystalline oxides' values were calculated beforehand in the DFT code, with the same PAW files. A threshold shift is the vacuum step of a blank, which is the same stack with a layer of HfO₂, less this stack's.", "check_against_measurements": "This method missed its check: for six elements, differences between mean shifts were 0.32 V off, where 0.25 was allowed and predicting no change gives 0.44. That supports a large change's direction, and not its size. The other quantities are unchecked. Measured with Al alone, in other stacks: +40 mV for each 10¹⁴/cm² (Suarez-Segovia et al., IEEE Electron Device Letters), and +0.12 V for 0.56 nm of its oxide (Zheng et al., IEEE Transactions on Electron Devices, 2022). No measured shift was compared for Sn.", "limits": "There is no silicon channel, gate metal or fixed charge, and the layer was put at the interface by hand. The potentials have no explicit long-range electrostatics. PET-MAD's energies favour large dipoles more than r²SCAN's do, so it probably exaggerates differences between layers. The slab's free faces can set its gap. The melt's height is fixed by an assumed volume for each oxide, which the added thickness mostly repeats.", "note": "This is one small glass. Its step scatters from glass to glass by 0.6 to 1.2 V, depending on the layer, so only the mean of many is a prediction. A state's shares are as the DFT code divides it among the atoms, and another division would give other shares.", "zero_of_the_shifts": "The blank only adds HfO₂ to HfO₂, which should shift nothing, yet its vacuum step lies 0.26 ± 0.05 V from that of the stack with no layer, for an unknown cause. So the zero of these shifts is unsure by about that much, and those from the blank were mostly more negative than the measured ones. This layer's mean shift is negative from the blank and positive from the stack with no layer, so the calculation doesn't show which way it moves a threshold.", "threshold_shift_of_all_cells_V": {"mean": -0.05, "standard_error": 0.076, "cells": 117, "mean_from_the_stack_with_no_layer": 0.253}, "r2SCAN": {"vacuum_step_hafnia_less_silica_eV": -1.328, "slab_gap_eV": 3.157, "highest_filled_state_shares": {"O": 0.96, "Si": 0.0, "Hf": 0.04, "Al": 0.0, "Sn": 0.0}, "lowest_empty_state_shares": {"O": 0.57, "Si": 0.02, "Hf": 0.06, "Al": 0.02, "Sn": 0.34}, "threshold_shift_V": -0.312, "largest_force_left_eV_per_angstrom": 0.085, "dopants": {"Al": {"effective_coordination_number": 3.9, "oxygen_bond_angstrom": 1.762, "share_of_its_oxygens_on_Si": 0.43, "share_of_its_oxygens_on_Hf": 0.62}, "Sn": {"effective_coordination_number": 4.8, "oxygen_bond_angstrom": 2.036, "share_of_its_oxygens_on_Si": 0.3, "share_of_its_oxygens_on_Hf": 0.6}}, "Si_O_Si_bridges": 43, "oxygens_on_one_Si": 10, "O_O_bonds": 0}, "HSE06_on_that_structure": {"vacuum_step_hafnia_less_silica_eV": -1.411, "slab_gap_eV": 4.218}, "structure_from_the_learned_potentials": {"cell_angstrom": [10.5, 10.5, 28.0], "elements": "O O Si O Si O Si O O O O Si O Si O O Si O O O O O O Si O O O O Si O O O Si Si Si O O Si O O Si O Si O O Si Si O O Si O Si Si O Si Si O O O O O O O O O O O Si O O Si Si O O Hf Hf O O O Hf Hf O O O O Hf Hf O Hf O Hf Hf O O O O O O O Hf Hf O O O O O O O O O Hf Hf O O O Hf Hf O O Hf O Hf O O O O Hf O Hf Hf O Hf Hf O O O O O Hf O Hf O O O O Al Al Al Sn O Al Al Al Sn O O O O O O O O O O O", "tags": "000011001110110101010000001100001000010110110011101011110100011001001010111221221112122122212111212211112111122112121222212221112221122212121221111111111111111111111", "positions_angstrom": [[2.664, 7.051, 7.262], [5.564, 3.476, 7.734], [6.219, 0.589, 6.763], [2.446, 10.055, 8.673], [4.936, 2.32, 11.066], [7.465, 10.007, 10.176], [6.163, 3.412, 6.233], [1.375, 8.033, 5.229], [7.675, 8.415, 12.384], [6.758, 6.625, 9.809], [3.928, 0.192, 14.233], [8.824, 4.387, 7.051], [5.76, 2.998, 12.333], [3.058, 0.947, 13.074], [7.292, 1.156, 7.876], [0.76, 5.293, 9.955], [5.41, 6.345, 5.74], [4.123, 6.966, 9.661], [6.736, 7.254, 5.43], [0.349, 9.984, 10.166], [0.376, 8.959, 7.481], [8.032, 5.595, 7.731], [9.531, 3.603, 8.291], [0.558, 3.048, 8.313], [3.46, 4.846, 8.312], [6.916, 9.828, 6.029], [3.772, 1.413, 11.719], [5.774, 1.456, 10.007], [0.179, 8.973, 5.882], [4.008, 6.889, 5.045], [3.392, 2.081, 8.334], [5.607, 4.732, 5.416], [0.778, 3.987, 10.882], [7.649, 8.38, 6.221], [3.836, 6.4, 8.189], [9.908, 4.815, 5.91], [5.872, 1.86, 5.766], [0.414, 10.37, 11.717], [5.21, 6.528, 7.338], [1.343, 7.766, 9.615], [9.122, 2.325, 11.645], [7.77, 8.082, 7.831], [5.42, 6.986, 10.66], [9.329, 7.007, 9.742], [9.162, 8.438, 5.583], [3.307, 0.58, 7.711], [7.998, 6.82, 8.818], [10.394, 1.364, 11.871], [9.781, 3.795, 11.546], [0.934, 4.253, 5.805], [1.922, 3.97, 11.958], [4.21, 3.451, 8.597], [7.252, 0.987, 9.526], [1.847, 10.476, 12.583], [1.11, 9.193, 8.918], [6.732, 9.442, 11.564], [0.987, 2.714, 5.183], [4.409, 3.559, 10.208], [1.383, 4.032, 7.334], [1.86, 5.415, 5.172], [4.829, 0.07, 7.459], [1.062, 2.8, 9.806], [8.293, 1.978, 10.304], [2.594, 0.757, 6.256], [7.766, 3.491, 6.251], [8.315, 2.062, 13.036], [0.278, 0.039, 5.376], [2.464, 6.873, 5.642], [5.457, 8.545, 11.127], [0.528, 1.597, 7.565], [0.316, 6.782, 10.394], [1.073, 1.298, 6.035], [6.66, 4.763, 14.348], [0.607, 0.301, 15.23], [8.819, 5.153, 18.658], [2.326, 8.778, 22.534], [0.856, 8.781, 21.14], [9.855, 9.026, 17.289], [8.826, 8.789, 20.933], [2.328, 1.776, 22.533], [8.676, 8.912, 18.874], [10.06, 0.073, 19.301], [7.464, 3.325, 18.68], [1.18, 0.029, 22.954], [9.667, 1.386, 17.078], [2.327, 5.274, 22.531], [10.244, 3.527, 21.418], [7.275, 5.234, 17.159], [7.581, 5.28, 22.518], [3.625, 7.027, 22.904], [4.99, 7.028, 21.428], [3.626, 1.683, 18.826], [3.624, 0.027, 22.909], [8.256, 10.197, 14.817], [2.419, 8.534, 14.348], [6.289, 0.218, 12.432], [8.827, 1.778, 20.936], [7.524, 0.131, 18.565], [0.859, 5.277, 21.135], [4.988, 0.028, 21.431], [5.708, 3.891, 17.718], [9.724, 5.639, 16.886], [1.914, 8.884, 17.077], [4.634, 3.435, 19.295], [3.572, 8.782, 20.948], [5.476, 9.262, 16.864], [9.94, 7.019, 19.081], [5.406, 1.75, 17.41], [6.088, 1.886, 14.886], [6.102, 8.78, 21.135], [4.991, 3.527, 21.428], [4.268, 1.862, 15.554], [2.029, 6.172, 17.097], [6.104, 1.776, 21.141], [4.866, 5.745, 17.478], [10.246, 7.029, 21.417], [3.434, 5.594, 15.921], [8.877, 7.032, 22.886], [6.434, 0.026, 22.953], [7.579, 8.78, 22.52], [8.83, 5.28, 20.933], [6.155, 7.25, 16.861], [1.18, 3.528, 22.955], [8.876, 0.031, 22.896], [3.576, 1.775, 20.947], [0.053, 7.879, 14.903], [0.839, 0.135, 17.414], [3.234, 0.588, 16.749], [7.582, 1.777, 22.524], [10.242, 0.031, 21.421], [3.624, 3.524, 22.904], [3.522, 9.164, 15.804], [8.836, 1.837, 18.845], [6.104, 5.28, 21.134], [6.435, 3.532, 22.949], [1.183, 7.026, 22.949], [3.918, 3.616, 16.494], [8.875, 3.53, 22.889], [0.418, 7.259, 17.11], [3.576, 5.274, 20.948], [8.337, 5.068, 15.246], [0.858, 1.78, 21.139], [6.436, 7.03, 22.948], [4.745, 0.099, 19.296], [10.228, 9.403, 12.838], [5.502, 4.748, 13.077], [6.629, 1.663, 13.281], [0.929, 9.363, 14.181], [8.585, 8.318, 14.094], [9.193, 3.28, 15.217], [0.43, 6.437, 13.671], [2.438, 4.059, 13.549], [5.888, 0.08, 17.953], [9.288, 1.342, 15.075], [1.72, 1.47, 18.573], [7.557, 7.308, 15.476], [4.433, 7.323, 15.6], [2.714, 2.303, 13.995], [1.568, 5.318, 14.442], [0.537, 6.88, 11.989], [4.002, 4.673, 14.009], [5.335, 5.949, 11.872], [7.194, 7.645, 18.528], [9.944, 3.58, 19.206], [9.194, 6.156, 13.805]]}, "structure_after_r2SCAN": {"cell_angstrom": [10.5, 10.5, 28.0], "elements": "O O Si O Si O Si O O O O Si O Si O O Si O O O O O O Si O O O O Si O O O Si Si Si O O Si O O Si O Si O O Si Si O O Si O Si Si O Si Si O O O O O O O O O O O Si O O Si Si O O Hf Hf O O O Hf Hf O O O O Hf Hf O Hf O Hf Hf O O O O O O O Hf Hf O O O O O O O O O Hf Hf O O O Hf Hf O O Hf O Hf O O O O Hf O Hf Hf O Hf Hf O O O O O Hf O Hf O O O O Al Al Al Sn O Al Al Al Sn O O O O O O O O O O O", "tags": "000011001110110101010000001100001000010110110011101011110100011001001010111221221112122122212111212211112111122112121222212221112221122212121221111111111111111111111", "positions_angstrom": [[2.664, 7.051, 7.262], [5.564, 3.476, 7.734], [6.219, 0.589, 6.763], [2.446, 10.055, 8.673], [4.906, 2.334, 11.047], [7.441, 10.036, 10.168], [6.163, 3.412, 6.233], [1.375, 8.033, 5.229], [7.636, 8.453, 12.343], [6.739, 6.634, 9.801], [3.87, 0.285, 14.177], [8.824, 4.387, 7.051], [5.703, 3.003, 12.33], [2.988, 1.02, 13.022], [7.292, 1.156, 7.876], [0.742, 5.333, 9.907], [5.41, 6.345, 5.74], [4.1, 6.977, 9.655], [6.736, 7.254, 5.43], [0.306, 10.044, 10.115], [0.376, 8.959, 7.481], [8.032, 5.595, 7.731], [9.531, 3.603, 8.291], [0.558, 3.048, 8.313], [3.46, 4.846, 8.312], [6.916, 9.828, 6.029], [3.705, 1.448, 11.661], [5.742, 1.469, 9.989], [0.179, 8.973, 5.882], [4.008, 6.889, 5.045], [3.392, 2.081, 8.334], [5.607, 4.732, 5.416], [0.742, 4.038, 10.846], [7.649, 8.38, 6.221], [3.836, 6.4, 8.189], [9.908, 4.815, 5.91], [5.872, 1.86, 5.766], [0.357, 10.417, 11.666], [5.21, 6.528, 7.338], [1.33, 7.811, 9.626], [9.067, 2.385, 11.604], [7.77, 8.082, 7.831], [5.399, 7.003, 10.644], [9.309, 7.03, 9.734], [9.162, 8.438, 5.583], [3.307, 0.58, 7.711], [7.983, 6.82, 8.813], [10.314, 1.399, 11.856], [9.743, 3.843, 11.5], [0.934, 4.253, 5.805], [1.874, 4.047, 11.928], [4.21, 3.451, 8.597], [7.223, 1.008, 9.514], [1.782, 10.538, 12.544], [1.096, 9.221, 8.909], [6.681, 9.47, 11.534], [0.987, 2.714, 5.183], [4.404, 3.584, 10.201], [1.383, 4.032, 7.334], [1.86, 5.415, 5.172], [4.829, 0.07, 7.459], [1.053, 2.824, 9.811], [8.251, 2.024, 10.268], [2.594, 0.757, 6.256], [7.766, 3.491, 6.251], [8.242, 2.139, 12.986], [0.278, 0.039, 5.376], [2.464, 6.873, 5.642], [5.418, 8.566, 11.097], [0.528, 1.597, 7.565], [0.296, 6.813, 10.371], [1.073, 1.298, 6.035], [6.618, 4.813, 14.311], [0.531, 0.419, 15.14], [8.708, 5.324, 18.566], [2.179, 8.954, 22.421], [0.709, 8.957, 21.027], [9.729, 9.156, 17.185], [8.68, 8.965, 20.82], [2.181, 1.952, 22.42], [8.547, 9.057, 18.769], [9.941, 0.229, 19.185], [7.358, 3.474, 18.601], [1.034, 0.205, 22.841], [9.533, 1.52, 16.964], [2.18, 5.45, 22.418], [10.097, 3.703, 21.305], [7.201, 5.347, 17.046], [7.434, 5.456, 22.405], [3.478, 7.203, 22.79], [4.843, 7.204, 21.315], [3.496, 1.862, 18.706], [3.477, 0.203, 22.796], [8.208, 10.332, 14.666], [2.361, 8.632, 14.314], [6.218, 0.238, 12.402], [8.68, 1.954, 20.823], [7.404, 0.27, 18.48], [0.712, 5.453, 21.022], [4.841, 0.204, 21.317], [5.621, 4.005, 17.625], [9.649, 5.791, 16.816], [1.809, 9.046, 17.019], [4.533, 3.597, 19.192], [3.426, 8.958, 20.834], [5.399, 9.36, 16.823], [9.852, 7.186, 19.008], [5.338, 1.891, 17.327], [6.051, 1.949, 14.86], [5.956, 8.956, 21.021], [4.844, 3.703, 21.314], [4.208, 1.978, 15.475], [1.967, 6.335, 17.026], [5.958, 1.952, 21.028], [4.794, 5.85, 17.382], [10.099, 7.205, 21.303], [3.348, 5.705, 15.86], [8.731, 7.208, 22.773], [6.288, 0.202, 22.839], [7.433, 8.956, 22.406], [8.684, 5.456, 20.82], [6.08, 7.354, 16.762], [1.033, 3.704, 22.841], [8.729, 0.207, 22.783], [3.43, 1.951, 20.834], [0.007, 7.981, 14.864], [0.698, 0.267, 17.34], [3.21, 0.712, 16.68], [7.435, 1.953, 22.41], [10.095, 0.207, 21.308], [3.478, 3.7, 22.79], [3.453, 9.272, 15.765], [8.714, 1.999, 18.742], [5.958, 5.456, 21.02], [6.288, 3.708, 22.836], [1.036, 7.202, 22.836], [3.792, 3.708, 16.445], [8.728, 3.706, 22.776], [0.346, 7.407, 17.064], [3.43, 5.45, 20.834], [8.298, 5.172, 15.174], [0.712, 1.956, 21.025], [6.29, 7.206, 22.834], [4.606, 0.271, 19.192], [10.186, 9.43, 12.776], [5.46, 4.759, 13.047], [6.58, 1.662, 13.265], [0.88, 9.463, 14.131], [8.559, 8.426, 14.037], [9.224, 3.42, 15.084], [0.387, 6.528, 13.639], [2.382, 4.138, 13.512], [5.765, 0.218, 17.877], [9.235, 1.475, 14.96], [1.596, 1.631, 18.437], [7.5, 7.433, 15.4], [4.354, 7.428, 15.526], [2.629, 2.378, 13.927], [1.528, 5.407, 14.402], [0.526, 6.912, 11.958], [3.96, 4.704, 13.974], [5.313, 5.969, 11.855], [7.132, 7.711, 18.44], [9.82, 3.743, 19.1], [9.151, 6.264, 13.747]]}, "run_times": ["melt and quench of 2 cells with the learned potential PET-MAD, 64 runs (165 atoms): 2,051 to 6,573 s each on 4 vCPUs (AMD EPYC, Intel Xeon).", "r²SCAN relaxation, 127 runs (165 atoms): 98 to 1,062 s each on 16 vCPUs (AMD EPYC, Intel Xeon).", "HSE06 single point, 3 runs (165 atoms): 389 to 684 s each on 16 vCPUs (AMD EPYC)."]}